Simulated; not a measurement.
{"formula": "MnScN2", "space_group": "C2/m", "property": "electric field gradients and quadrupole couplings", "method": {"name": "r²SCAN", "program": "dft", "known_error": "In our tests on 74 crystals, none a known magnet or with a U, 83 quadrupole couplings lay typically 10% from the measured ones, but small ones can be far off, and in four salts with nearly degenerate d orbitals Fe's Mössbauer splittings were mostly 1.6 to 3 times too large."}, "notes": ["The gradients are for atoms at rest. Vzz is the tensor's principal value of largest size. A coupling is the size of eQVzz/h, for the isotope's tabulated quadrupole moment Q (Stone, IAEA, INDC(NDS)-0833, 2021).", "The gradients are those of the magnetic state, whose order, uneven filling of the orbitals or slight distortion can give a site a gradient or an asymmetry that the structure's symmetry forbids. Where it makes a site's atoms differ, the largest is given. An NQR line leaves out the hyperfine field of that order, which would split it.", "The remaining notes are on the crystal's structure and ground state.", "r²SCAN can choose the wrong magnetic order, or give one to a crystal that really has none."], "caution": "The crystal's structure or ground state is in some doubt; see the notes after the results.", "values": {"sites": {"Mn": {"Vzz_1e21_V_per_m2": 1.0, "asymmetry": 0.38, "isotope": "55Mn", "quadrupole_coupling_size_MHz": 7.96, "highest_NQR_line_MHz": 2.32}, "Sc": {"Vzz_1e21_V_per_m2": -1.63, "asymmetry": 0.59, "Vzz_axis": "towards a neighbouring N", "isotope": "45Sc", "quadrupole_coupling_size_MHz": 8.65, "highest_NQR_line_MHz": 1.78}, "N": {"Vzz_1e21_V_per_m2": -0.22, "asymmetry": 0.41, "isotope": "14N", "quadrupole_coupling_size_MHz": 0.108, "highest_NQR_line_MHz": 0.092}}}, "structure": {"cell": {"a": 5.249, "b": 3.198, "c": 5.133, "beta": 105.99}, "sites": [["Mn", "2a", 0, 0, 0], ["Sc", "2d", 0, 0.5, 0.5], ["N", "4i", 0.2381, 0, 0.7593]], "relaxed_in": "r²SCAN", "starting_structure": "a calculated one from the Alexandria database"}, "ground_state": {"method": "r²SCAN", "program": "dft", "energy_above_hull_meV_per_atom": 82, "magnetic_order": "antiferromagnetic", "kind_of_order_is_decided_in_this_method": false}, "notes_on_the_results": {"notes": ["The remaining notes are on the crystal's structure and ground state.", "The crystal's relaxation began in space group R-3m with 4 atoms in the primitive cell, and didn't keep that symmetry.", "The magnetic order is undecided, since the states that were compared may fill their orbitals differently.", "Against the structure on which the magnetic orders were first compared, the lowest one's relaxation strains the crystal by up to 5.2% and shifts atoms by up to 0.08 Å.", "Without a U, the gap in r²SCAN of a compound with moments on an open d shell can be several times too narrow."]}, "run_times": {"this_property": ["r²SCAN single point with electric field gradients (8 atoms, 432 k-points, spin-polarised): 21 s on 4 vCPUs (AMD EPYC)."]}}